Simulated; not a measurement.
{"material": "amorphous Si₇₉Al₂₁ oxide", "nominal_atomic_percent": {"Al": 7.25, "O": 65.46, "Si": 27.29}, "how_its_cells_were_made": "The learned potential PET-MAD-S 1.6 cooled 6 melts of about 100 atoms (starting temperature 3900 to 4400 K) at 86 to 97 K/ps, with its pressure corrected to DFT's, to 45% of their starting temperature, and then to 300 K in a few ps. VASP, in r²SCAN+rVV10 without spin, then relaxed each glass's atoms and volume at 0 K. Springs kept the hot anions from pairing. So fast a quench leaves more disorder than a real glass has, and the composition may really crystallise or unmix.", "cell": "Number 4 of 6. One cell's values scatter about the glass's.", "atoms_in_the_cell": {"Al": 6, "O": 63, "Si": 27}, "structure": {"method": "A learned potential's quench, last relaxed in r²SCAN+rVV10 by our DFT code.", "cubic_cell_side_angstrom": 11.25, "positions_angstrom": {"Al": [[4.05, 8.06, 6.38], [9.29, 7.28, 5.23], [7.81, 7.93, 10.94], [8.24, 9.27, 1.75], [9.11, 6.12, 2.17], [1.54, 1.07, 3.93]], "O": [[10.84, 6.24, 2.35], [4.33, 9.55, 7.12], [7.14, 9.37, 0.48], [8.19, 10.9, 7.14], [11.06, 0.86, 3.2], [1.11, 0.87, 5.54], [4.5, 7.41, 4.88], [3.63, 9.28, 2.17], [5.78, 0.47, 7.22], [10.07, 10.64, 5.26], [0.89, 3.96, 10.78], [7.75, 2.95, 11.03], [2.66, 0.27, 2.99], [1.63, 2.66, 7.45], [1.92, 2.97, 4.05], [5.32, 1.89, 10.63], [7.79, 2.13, 6.54], [3.75, 0.04, 0.54], [0.26, 9.04, 9.67], [2.72, 2.04, 10.57], [9.86, 10.99, 9.27], [9.1, 10.31, 2.77], [0.48, 6.51, 10.31], [2.64, 7.84, 9.63], [8.74, 1.32, 4.15], [11.11, 3.66, 5.88], [1.11, 5.42, 4.31], [8.42, 4.61, 1.69], [7.32, 1.59, 8.96], [8.09, 3.78, 4.54], [2.49, 5.25, 9.19], [5.22, 5.94, 2.78], [8.42, 6.36, 3.82], [0.95, 0.24, 8.12], [6.23, 1.79, 4.54], [0.17, 1.45, 10.36], [10.4, 2.14, 8.02], [6.27, 5.52, 5.2], [6.81, 2.43, 2.12], [7.07, 6.43, 10.55], [4.85, 6.39, 9.25], [6.17, 4.09, 9.38], [5.28, 0.19, 2.63], [9.4, 2.15, 1.52], [4.06, 0.05, 9.22], [10.78, 3.47, 3.31], [3.44, 6.94, 1.08], [8.69, 7.62, 1.33], [10.88, 7.56, 4.66], [3.29, 0.69, 6.84], [8.91, 8.49, 9.74], [5.04, 5.02, 0.29], [8.37, 8.71, 5.56], [1.79, 7.63, 3.09], [4.3, 2.55, 3.04], [0.07, 4.64, 8.37], [3.08, 4.58, 2.09], [0.92, 2.23, 1.41], [1.48, 8.53, 0.64], [3.87, 4.72, 4.62], [8.77, 5.88, 6.17], [3.24, 6.9, 7.26], [10.11, 9.15, 7.45]], "Si": [[7.85, 5.3, 4.99], [3.98, 1.0, 10.52], [10.94, 0.88, 8.94], [0.96, 5.1, 9.66], [3.83, 10.89, 2.09], [4.23, 5.62, 1.53], [2.58, 8.12, 1.76], [5.84, 5.49, 10.17], [8.07, 3.11, 1.33], [0.55, 3.95, 4.47], [7.72, 2.27, 4.95], [1.24, 2.42, 11.06], [10.05, 9.36, 9.07], [9.14, 9.85, 6.36], [4.95, 5.95, 4.39], [3.33, 3.74, 3.46], [7.29, 0.93, 7.49], [1.21, 7.97, 10.39], [0.14, 3.32, 7.45], [0.49, 6.77, 3.56], [3.31, 6.6, 8.83], [4.38, 11.07, 7.64], [5.68, 1.72, 3.03], [10.79, 2.26, 2.25], [9.69, 0.07, 3.87], [1.75, 1.09, 6.98], [6.6, 2.63, 9.96]]}}, "density": {"method": "The volume that VASP's r²SCAN+rVV10 gave after the learned potential's quench.", "known_error": "It was 4% from the measured density (root mean square) in 45 oxide glasses and dense films.", "g_per_cm3": 2.25}, "thermal_conductivity": {"method": "Calculated by the harmonic theory of Allen and Feldman, in r²SCAN+rVV10 without spin, by our plane-wave PAW DFT code. That relaxed the cell's atoms again at its volume, to 0.003 eV/Å, and found its force constants by perturbation theory, at 500 eV and Γ. They were interpolated to 4×4×4 wavevectors, with the long-ranged forces of the Born charges. A mode's diffusivity sums its couplings to the others by the heat flux, and we gave that sum's delta function a Gaussian's standard deviation of 1.5 meV, which is four spacings of the lower half of the modes. The modes have Bose–Einstein statistics, and the structure is frozen at every temperature. Anharmonicity, the long free paths of sound waves, any electrons' heat and a film's interfaces are left out.", "known_error": "It usually reads low, and it failed its check on films. For about 55 bulk oxide glasses at room temperature, it gave a median 0.8 of the measured value, and 0.65 to 1.1 for eight in ten. About a quarter of those were measured as diffusivities, which we multiplied by our own heat capacities. For 19 oxide and nitride films the median was 0.8 too, but that range was 0.5 to 1.6, and it predicted the changes between one laboratory's films no better than assuming none. In–Zn and In–Ga–Zn oxides read 0.45 to 0.75, and no oxide of Hf or Zr could be checked. Other temperatures are nearly unchecked, and the cold values can be much lower still, as Si₃N₄'s was at 100 K.", "at_300_k_w_per_m_k": 0.893, "along_x_y_and_z_at_300_k_w_per_m_k": [0.77, 1.02, 0.893], "by_temperature_w_per_m_k": {"100 K": 0.444, "150 K": 0.615, "200 K": 0.736, "250 K": 0.825, "300 K": 0.893, "400 K": 0.987, "500 K": 1.05, "600 K": 1.09}}, "dielectric_response": {"method": "Perturbation theory in r²SCAN+rVV10 by our DFT code, on a shifted 2×2×2 mesh, with the ions' part from the harmonic modes at Γ. One soft mode can dominate that part in a cell.", "known_error": "These weren't themselves checked against measurements. In 356 oxide cells both constants were a median 2% above those of a method in VASP, whose static constant erred by about 25% against measured oxides. That one was 1.6 to 1.8 times too high for five of nine films with much La or Zr, and only 0.4 to 0.6 of the four highest measured constants, those of Nb₂O₅, SrTa₂O₆, LaLuO₃ and a bismuth borate.", "electronic_dielectric_constant": 2.18, "static_dielectric_constant": 3.99, "mean_born_charges_e": {"Al": 2.53, "O": -1.61, "Si": 3.19}}, "run_times": ["r²SCAN+rVV10 relaxation, perturbation theory with a field and Allen–Feldman sums in our DFT code (96 atoms): 404 s on 16 vCPUs (AMD EPYC)."]}